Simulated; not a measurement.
{"formula": "YSc2HfN4", "space_group": "P2/m", "property": "plasma frequency and Fermi velocity", "method": {"name": "r²SCAN", "program": "The DFT code and BoltzTraP2 26.3.1", "known_error": "In our tests on 28 metals, its plasma frequencies missed the measured ones by 13% in the median and were mostly too high, most of all in the magnets Fe and FeSn, at 1.7 and 2.6 times the measured."}, "notes": ["BoltzTraP2 interpolated the bands from 1456 irreducible k-points. The sums over the Fermi surface are at 300 K, without spin–orbit coupling. The plasma frequency is Drude's, unscreened. All electrons are taken to have one mean free path λ, which isn't calculated. Correlations that make electrons heavier are left out."], "values": {"plasma_frequency_eV": 4.99, "rms_fermi_velocity_1e5_m_per_s": 8.81, "resistivity_times_mean_free_path_1e-16_ohm_m2": 17.5, "lowest_plasma_frequency_eV": 4.85, "highest_plasma_frequency_eV": 5.07, "resistivity_times_mean_free_path_along_best_axis_1e-16_ohm_m2": 16.8, "resistivity_times_mean_free_path_along_worst_axis_1e-16_ohm_m2": 18.5}, "structure": {"cell": {"a": 5.611, "b": 3.252, "c": 5.659, "beta": 109.42}, "sites": [["Y", "1a", 0, 0, 0], ["Sc", "1e", 0.5, 0.5, 0], ["Sc", "1g", 0.5, 0, 0.5], ["Hf", "1f", 0, 0.5, 0.5], ["N", "2m", 0.2495, 0, 0.7387], ["N", "2n", 0.2565, 0.5, 0.2655]], "relaxed_in": "r²SCAN", "starting_structure": "a calculated one from the Alexandria database"}, "ground_state": {"method": "r²SCAN", "program": "dft", "energy_above_hull_meV_per_atom": 50, "magnetic_order": "none"}, "notes_on_the_results": {"notes": ["The plasma frequency is 5.07 eV along [101], 5.05 along b and 4.85 along [10−1], with a root mean square of 4.99. On their own k-mesh, these sums have 0.15 states per eV and atom at the Fermi level.", "The resistivity times λ is 16.8 × 10⁻¹⁶ Ω m² along [101], 17.1 along b and 18.5 along [10−1], with a harmonic mean of 17.5."]}, "run_times": {"this_property": ["r²SCAN single point with band energies, 5 runs (8 atoms, 432 k-points): from 7 s (bands at 562 k-points) to 14 s (bands at 1,456 k-points) on 16 vCPUs (AMD EPYC), summing to 52 s.", "BoltzTraP2, band interpolation and Boltzmann transport, 3 runs (8 atoms, 2 bands): from 6 s (200 irreducible k-points) to 12 s (1,456 irreducible k-points) on 4 vCPUs (AMD EPYC), summing to 24 s.", "Together these used 15 vCPU-minutes."]}}